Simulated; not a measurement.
{"subject": "a clean grain boundary", "material": "Ir (fcc)", "boundary": "Σ3 (331)/(5 5 11)[1-10] asymmetric tilt boundary", "method": "Plane-wave PAW DFT in our DFT code, at 0 K, without vibrations or spin–orbit coupling. The cell is a periodic bicrystal of 100 atoms, with two equivalent boundaries about 15 Å apart. r²SCAN relaxed its atoms (to 0.01 eV/Å, from a shaken start in place of the program's test for saddles) and its third vector, with the other two held at r²SCAN's bulk lattice. The boundary's energy is the bicrystal's excess over the perfect crystal, on the same k-points in the plane. The work of separation is the energy to part one boundary into two faces in the same repeat, so it has no plastic work and no larger reconstruction. The faces are as the cut leaves them, and may keep part of the boundary. r²SCAN relaxed the faces on a coarser mesh, and their energy is on the bicrystal's. The values in PBEsol and RPBE are single points on r²SCAN's structures, scaled evenly to each method's own bulk volume. The bicrystal's mesh has 72 k-points, a Gaussian smearing of 0.15 eV is extrapolated to none, and the smooth cutoff's middle is 570 eV in r²SCAN, 450 eV in PBEsol and 450 eV in RPBE. The search for lower electronic states was on for these energies.", "search": "Potentials only proposed the structures. 696 trials, many with annealing, varied the grains' slide and the boundary's number of atoms, in repeats of up to 2 coincidence cells. Most ran on the learned potential NEP89, and the learned potential PET-MAD ranked the best. The first two searches, which were independent, ended on the same energy. r²SCAN relaxed 3 candidates, and this is the lowest that ended soundly, or the simplest within 0.003 J/m² plus 0.7% of it. The cut is the weakest that the potential found among 73 flat and wavy ones, with the two weakest compared in r²SCAN.", "lab_check": "This sort missed its lab check, of clean boundaries in metals. The median of three of our higher-energy boundaries stood for a polycrystal. The energies were measured hot, and ours are at 0 K. Works of separation are unchecked.", "our_tests": "These are of samples from all our crystals. Of 62 boundaries searched again, about three times as long and from other seeds, 4 fell by 3 to 5% in energy and no other by over 1%. In 30, grains 1.7 times as thick changed the energy by 1.3% on average (at most 6.5%), and the excess volume by 0.03 Å (10% of its mean). Relaxing 13 again, with no symmetry and the program's own tolerances and test for saddles, left 12 within 0.5%, while one grain of the other transformed. On six, VASP's r²SCAN was within 3% of our DFT code's in the work of separation, and in the energy within 4%, or 0.003 J/m² for a twin of 0.02.", "geometry": {"disorientation_deg": 60.0, "lower_grain's_directions": {"x": "[1-10]", "y": "[11-6]"}, "r²SCAN_lattice_constants_A": [3.845, 3.845, 3.845], "in_series": ["the misorientation of the (111) twin, on other planes through [1-10], at 22.0° (the plane's inclination to (111))"]}, "boundary_energy_J_m2": {"r²SCAN": 0.857, "PBEsol": 0.896, "RPBE": 0.768}, "work_of_separation_J_m2": {"r²SCAN": 5.19, "PBEsol": 5.54, "RPBE": 4.26}, "agreement": "The methods agree on the sign of the boundary's energy, and span 15% of r²SCAN's value. The methods agree on the sign of the work of separation, and span 25% of r²SCAN's value.", "r²SCAN_form": {"about": "A bond joins atoms within 3.28 Å. An atom is disturbed if its nearest shells, of twelve or more atoms, lie, as a root mean square, over a tenth of the shortest bond from their places in either grain. A hole's radius is the distance from its middle to the nearest nucleus. Counts are for one boundary.", "excess_volume_A3_per_A2": 0.17, "repeat_in_coincidence_cells": 1, "repeat's_area_A2": 48.3, "the_boundary's_plane_is": "no mirror or glide plane", "disturbed_atoms_per_nm2": 24.8, "net_bonds_missing_per_nm2": 8.3, "bonds_cut_in_separation_per_nm2": 47.6, "shortest_distances_A": {"bicrystal": {"Ir–Ir": 2.6}, "bulk": {"Ir–Ir": 2.72}}, "roomiest_hole's_radius_A": {"bicrystal": 2.08, "bulk": 1.92}}, "r²SCAN_sites": {"about": "The 12 most disturbed of the boundary's unlike sites, and then the bulk's.", "columns": ["element", "height_over_the_boundary_A", "in_each_repeat", "bonds", "shortest_bond_A", "mean_bond_A", "voronoi_volume_A3", "bader_charge_e"], "rows": [["Ir", 1.01, 1, 11, 2.67, 2.8, 16.4, 0.0], ["Ir", 1.94, 1, 12, 2.65, 2.71, 14.1, -0.04], ["Ir", 1.06, 1, 12, 2.67, 2.72, 14.2, -0.03], ["Ir", 0.17, 1, 12, 2.68, 2.72, 14.2, -0.02], ["Ir", -0.72, 1, 12, 2.7, 2.72, 14.2, -0.02], ["Ir", -1.6, 1, 12, 2.69, 2.72, 14.2, -0.04], ["Ir", -2.47, 1, 11, 2.64, 2.69, 14.5, -0.04], ["Ir", -1.36, 1, 11, 2.67, 2.77, 16.3, 0.0], ["Ir", 2.82, 1, 11, 2.6, 2.69, 14.5, -0.01], ["Ir", 0.26, 1, 11, 2.6, 2.71, 14.7, 0.0], ["Ir", -0.21, 1, 10, 2.64, 2.7, 15.8, 0.03], ["Ir", -3.25, 1, 11, 2.66, 2.72, 15.0, -0.02], ["Ir", "bulk", null, 12, 2.72, 2.72, 14.2, 0.0]]}, "r²SCAN_other_forms": [{"repeat_in_coincidence_cells": 1, "boundary_energy_J_m2": 0.898, "excess_volume_A3_per_A2": 0.21}, {"repeat_in_coincidence_cells": 1, "boundary_energy_J_m2": 0.962, "excess_volume_A3_per_A2": 0.06}], "r²SCAN_structure": {"about": "The relaxed bicrystal, in Cartesian Å. One boundary lies at z = 14.87, and the other at about 1.", "cell": [[2.719, 0.0, 0.0], [1.359, 17.777, 0.0], [0.0, 2.735, 29.745]], "atoms": ["Ir 0.68 7.12 0.16", "Ir 0.68 0.62 0.21", "Ir 3.40 13.86 0.51", "Ir 0.68 3.25 0.96", "Ir 2.04 9.29 1.05", "Ir 2.04 16.03 1.43", "Ir 2.04 5.46 1.88", "Ir 3.40 11.45 1.94", "Ir 2.04 1.62 2.58", "Ir 0.68 7.65 2.78", "Ir 2.04 13.62 2.82", "Ir 0.68 3.86 3.59", "Ir 2.04 9.84 3.68", "Ir 3.40 15.80 3.68", "Ir 2.04 17.95 4.46", "Ir 2.04 6.05 4.50", "Ir 3.40 12.03 4.57", "Ir 2.04 2.33 5.33", "Ir 0.68 8.26 5.40", "Ir 2.04 14.21 5.45", "Ir 0.68 4.51 6.26", "Ir 2.04 10.45 6.30", "Ir 3.40 16.39 6.30", "Ir 0.68 0.78 7.13", "Ir 2.04 6.70 7.15", "Ir 3.40 12.64 7.19", "Ir 2.04 2.95 8.00", "Ir 0.68 8.89 8.04", "Ir 2.04 14.83 8.09", "Ir 0.68 5.13 8.90", "Ir 2.04 11.08 8.94", "Ir 3.40 17.00 8.96", "Ir 0.68 1.39 9.79", "Ir 2.04 7.32 9.79", "Ir 3.40 13.26 9.83", "Ir 2.04 3.57 10.64", "Ir 0.68 9.52 10.69", "Ir 2.04 15.45 10.76", "Ir 0.68 5.75 11.51", "Ir 2.04 11.73 11.59", "Ir 3.40 17.60 11.63", "Ir 0.68 1.98 12.40", "Ir 2.04 7.94 12.41", "Ir 3.40 13.92 12.50", "Ir 2.04 4.16 13.27", "Ir 3.40 10.13 13.31", "Ir 2.04 16.15 13.51", "Ir 0.68 6.33 14.15", "Ir 2.04 12.32 14.21", "Ir 2.04 1.75 14.66", "Ir 2.04 8.48 15.04", "Ir 3.40 14.53 15.13", "Ir 0.68 3.92 15.58", "Ir 3.40 17.15 15.88", "Ir 3.40 10.65 15.93", "Ir 2.04 6.09 16.47", "Ir 2.04 12.83 16.81", "Ir 2.04 19.34 16.96", "Ir 0.68 8.29 17.36", "Ir 3.40 14.97 17.69", "Ir 2.04 3.78 17.91", "Ir 2.04 10.48 18.26", "Ir 2.04 17.13 18.40", "Ir 0.68 5.98 18.80", "Ir 3.40 12.66 19.14", "Ir 3.40 19.30 19.36", "Ir 2.04 8.17 19.69", "Ir 2.04 14.85 19.99", "Ir 0.68 3.70 20.28", "Ir 0.68 10.36 20.58", "Ir 3.40 17.03 20.81", "Ir 2.04 5.88 21.15", "Ir 2.04 12.55 21.46", "Ir 2.04 19.20 21.73", "Ir 0.68 8.06 22.03", "Ir 3.40 14.73 22.33", "Ir 2.04 3.60 22.65", "Ir 2.04 10.26 22.92", "Ir 2.04 16.92 23.19", "Ir 0.68 5.78 23.51", "Ir 3.40 12.45 23.80", "Ir 3.40 19.09 24.10", "Ir 2.04 7.97 24.37", "Ir 2.04 14.63 24.68", "Ir 0.68 3.48 25.02", "Ir 0.68 10.15 25.26", "Ir 3.40 16.81 25.56", "Ir 2.04 5.66 25.84", "Ir 2.04 12.34 26.15", "Ir 2.04 18.99 26.47", "Ir 0.68 7.85 26.70", "Ir 3.40 14.53 27.03", "Ir 2.04 3.38 27.44", "Ir 2.04 10.04 27.58", "Ir 2.04 16.73 27.92", "Ir 0.68 5.54 28.14", "Ir 3.40 12.22 28.47", "Ir 3.40 18.95 28.88", "Ir 2.04 7.68 29.02", "Ir 2.04 14.42 29.36"]}, "run_times": ["search for the boundary's low forms, on the learned potential NEP89 (in LAMMPS) and the learned potential PET-MAD, 2 runs: 571 to 596 s each on 16 vCPUs (AMD EPYC).", "r²SCAN relaxation of the bulk, in our DFT code (1 atoms): 14 s on 16 vCPUs (AMD EPYC).", "r²SCAN relaxation of one form of the boundary, with single points of it and of the perfect crystal, in our DFT code, 3 runs (100 to 102 atoms): 700 to 899 s each on 16 vCPUs (AMD EPYC).", "r²SCAN single points of the bicrystal and the perfect crystal, in our DFT code, 3 runs (100 to 102 atoms): 3,430 to 7,195 s each on 32 vCPUs (AMD EPYC, Intel Xeon).", "search for the weakest cut, on the learned potential PET-MAD (100 atoms): 66 s on 16 vCPUs (Intel Xeon).", "r²SCAN relaxation and single point of the cleaved cell, in our DFT code, 2 runs (100 atoms): 3,564 to 4,105 s each on 32 vCPUs (AMD EPYC).", "PBEsol relaxation of the bulk, in our DFT code (1 atoms): 16 s on 16 vCPUs (AMD EPYC).", "PBEsol single points of the bicrystal and the perfect crystal, in our DFT code (100 atoms): 2,149 s on 16 vCPUs (AMD EPYC).", "PBEsol single point of the cleaved cell, in our DFT code (100 atoms): 1,936 s on 32 vCPUs (Intel Xeon).", "RPBE relaxation of the bulk, in our DFT code (1 atoms): 12 s on 16 vCPUs (AMD EPYC).", "RPBE single points of the bicrystal and the perfect crystal, in our DFT code (100 atoms): 3,064 s on 16 vCPUs (Intel Xeon).", "RPBE single point of the cleaved cell, in our DFT code (100 atoms): 851 s on 32 vCPUs (AMD EPYC)."]}